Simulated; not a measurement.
{"formula": "MgCuP", "space_group": "Pnma", "property": "elastic stiffness", "method": {"name": "r²SCAN, from the stresses under strains of about 1% with the atoms relaxed, at 0 K", "program": "dft", "known_error": "In our tests of r²SCAN on semiconductors and insulators without moments, the bulk modulus was typically 6% from the measured one (167 crystals), and the shear modulus 4%, mostly too high (57)."}, "notes": ["The constants are the independent ones, in Voigt's notation, with x along a and y in the plane of a and b.", "The first three moduli are a polycrystal's, as Hill's means of Reuss's and Voigt's bounds, and they give the sound speeds and the Debye temperature. The hydrostatic bulk modulus is a single crystal's, in the limit of zero pressure. The minimum conductivity is Cahill's estimate of what vibrations alone would carry in the same solid fully disordered, at high temperature, and isn't the crystal's.", "An elastically stable crystal can still have unstable vibrations."], "caution": "The crystal's structure or ground state is in some doubt; see the notes after the results.", "values": {"bulk_modulus_GPa": 101, "shear_modulus_GPa": 55.3, "young_modulus_GPa": 140, "poisson_ratio": 0.27, "elastically_stable": true, "elastic_constants_GPa": {"C11": 197, "C12": 41.6, "C13": 55.7, "C22": 192, "C23": 73.2, "C33": 181, "C44": 56.7, "C55": 60.4, "C66": 35.4}, "density_g_per_cm3": 4.48, "hydrostatic_bulk_modulus_GPa": 101, "bulk_modulus_bounds_GPa": [101, 101], "shear_modulus_bounds_GPa": [53.5, 57.1], "universal_anisotropy_index": 0.34, "bulk_over_shear_modulus": 1.83, "young_moduli_along_x_y_z_GPa": [177, 161, 145], "linear_compressibilities_along_x_y_z_per_TPa": [3.51, 3.25, 3.13], "longitudinal_sound_speed_km_per_s": 6.25, "transverse_sound_speed_km_per_s": 3.51, "mean_sound_speed_km_per_s": 3.91, "debye_temperature_K": 475, "minimum_lattice_thermal_conductivity_W_per_m_K": 1.2}, "structure": {"cell": {"a": 6.494, "b": 3.824, "c": 7.089}, "sites": [["Mg", "4c", 0.0311, 0.25, 0.1802], ["Cu", "4c", 0.1253, 0.25, 0.5615], ["P", "4c", 0.2537, 0.25, 0.8785]], "relaxed_in": "r²SCAN", "starting_structure": "a calculated one from the Materials Project"}, "ground_state": {"method": "r²SCAN", "program": "dft", "energy_above_hull_meV_per_atom": 0, "magnetic_order": "none"}, "notes_on_the_results": {"notes": ["The remaining notes are on the crystal's structure and ground state.", "In r²SCAN, a gap as narrow as this crystal's is often half the real one, or less."]}, "run_times": {"this_property": ["r²SCAN relaxation in a fixed cell for the elastic constants, 6 runs (12 atoms, 1,080 k-points, 5 steps): 1.8 to 2.1 min each on 16 vCPUs (AMD EPYC), summing to 12 min."]}}